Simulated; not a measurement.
{"formula": "MoCr2Rh5", "space_group": "I4/mmm", "property": "relaxed structure and formation energy", "method": {"name": "r²SCAN", "program": "dft", "known_error": "On magnetic metals in our tests, it missed measured formation enthalpies by 0.08 eV per atom and volumes by 2% on average. Its competing phases and elements may have used any of our builds. Put on one zero, their energies agreed within 0.13 meV per atom in nine of ten, but about one magnetic run in fifty ended in another state."}, "notes": ["A learned potential took the relaxation's first steps, and DFT finished it. No distortion of lower symmetry was looked for, except any that an order of spins or orbitals brings, so the crystal may be unstable against one.", "The hull is built from a list of measured and predicted phases of these elements, in the same method. Most of those were relaxed by a learned potential and then loosely by DFT, which in a few left the potential's cell as it was.", "In our tests the cohesive energies of 22 transition metals missed by 0.4 eV per atom on average, and a compound carries its elements' errors in proportion.", "The states at the Fermi level are averaged over about 0.1 eV.", "A label such as Rh1 counts that element's sites, in the structure's order.", "The formation energy is relative to bcc Mo, antiferromagnetic bcc Cr and fcc Rh.", "Our list of phases has no other structure of this formula, so none was compared.", "r²SCAN puts the magnetic metals Cr, Fe and Co too low in energy beside many of their compounds, so one that has been made can seem unstable, most of all where that element is among its competing phases. In our tests, the formation energies of CoSb, Co₂P, Zr₂Co, HfCo₂, FeGe, FeSi and Cr₃Si lay about 0.1 to 0.2 eV per atom above measured ones, but those of Pt's alloys with Cr or Fe (CrPt₃, FePt, FePt₃ and Fe₃Pt) lay about as far below.", "r²SCAN can give a metal moments that are too large, or that the real one lacks, and can choose the wrong order."], "values": {"formation_energy_eV_per_atom": -0.106, "energy_above_hull_meV_per_atom": 100, "cohesive_energy_eV_per_atom": 5.08, "band_gap_eV": 0.0, "states_at_fermi_level_per_eV_per_atom": 0.89, "unenhanced_sommerfeld_coefficient_mJ_per_K2_per_mol_of_atoms": 2.1, "density_g_per_cm3": 10.76, "volume_Å3_per_atom": 13.78, "magnetic_order": "antiferromagnetic", "kind_of_order_is_decided_in_this_method": true, "net_moment_μB_per_formula_unit": 0.0, "dimensions_of_bonding": 3, "is_polar": false, "nearest_neighbours_Å": {"Cr–Rh": 2.68, "Mo–Rh": 2.68, "Rh–Rh": 2.68}, "neighbours": {"Mo": "8 Rh at 2.68 Å and 4 Cr at 2.71 Å [cuboctahedron]", "Cr": "10 Rh (8 at 2.68 and 2 at 2.71 Å) and 2 Mo at 2.71 Å [cuboctahedron]", "Rh1": "8 Rh at 2.68 Å and 4 Cr at 2.71 Å [cuboctahedron]", "Rh2": "2 Mo at 2.68 Å, 4 Cr at 2.68 Å and 6 Rh (2 at 2.68 and 4 at 2.71 Å) [cuboctahedron]"}, "shortest_distances_of_other_pairs_Å": {"Cr–Cr": 3.75}, "lowest_mixture_of_other_formulas": [{"formula": "CrRh", "space_group": "P4/mmm", "share_of_atoms": 0.5, "formation_energy_eV_per_atom": -0.15, "structure_is_by_analogy": true}, {"formula": "MoRh3", "space_group": "P6_3/mmc", "share_of_atoms": 0.5, "formation_energy_eV_per_atom": -0.262, "structure_is_from": "the Materials Project"}], "energy_above_that_mixture_meV_per_atom": 100}, "structure": {"cell": {"a": 5.42, "c": 7.509}, "sites": [["Mo", "2a", 0, 0, 0], ["Cr", "4c", 0, 0.5, 0], ["Rh", "2b", 0, 0, 0.5], ["Rh", "8f", 0.25, 0.25, 0.25]], "relaxed_in": "r²SCAN", "before_relaxation": {"source": "a calculated one from the Alexandria database", "space_group": "I4/mmm", "cell": {"a": 5.408, "c": 7.615}, "sites": [["Mo", "2a", 0, 0, 0], ["Cr", "4c", 0, 0.5, 0], ["Rh", "2b", 0, 0, 0.5], ["Rh", "8f", 0.25, 0.25, 0.25]]}}, "run_times": {"relaxation_and_ground_state": ["The learned potential PET-OMat, first guess at the structure, which DFT may not use (8 atoms): 11 s on 4 vCPUs (AMD EPYC).", "r²SCAN single point (8 atoms, 75 k-points, spin-polarised): 13 s on 4 vCPUs (Intel Xeon).", "r²SCAN relaxation, 5 runs (spin-polarised): from 13 s (8 atoms, 9×9×9 k-mesh, 4 steps) to 38 s (16 atoms, 192 k-points, 5 steps) on 16 vCPUs (Intel Xeon), summing to 1.8 min.", "r²SCAN single point, 8 runs: from 7 s (8 atoms, 384 k-points, light settings) to 28 s (16 atoms, 192 k-points, spin-polarised, light settings) on 4 vCPUs (Intel Xeon), summing to 2.4 min.", "r²SCAN single point, 4 runs (spin-polarised): from 16 s to 45 s (both of those: 16 atoms, 192 k-points, light settings) on 16 vCPUs (Intel Xeon), summing to 1.8 min.", "r²SCAN single point with band energies (8 atoms, 9×9×9 k-mesh, bands at 280 k-points, spin-polarised): 14 s on 16 vCPUs (AMD EPYC).", "Together these used 72 vCPU-minutes."]}}